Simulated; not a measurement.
{"formula": "Cs6V3Br14", "space_group": "P3", "property": "relaxed structure and formation energy", "method": {"name": "r²SCAN+U+rVV10 (U = 1 eV on V)", "program": "dft", "known_error": "On oxides and halides with a U in our tests, it missed measured formation enthalpies by 0.03 eV per atom and volumes by 2% on average. Its competing phases and elements may have used any of our builds. Put on one zero, their energies agreed within 0.13 meV per atom in nine of ten, but about one magnetic run in fifty ended in another state."}, "notes": ["A learned potential took the relaxation's first steps, and DFT finished it. No distortion of lower symmetry was looked for, except any that an order of spins or orbitals brings, so the crystal may be unstable against one.", "The hull is built from a list of measured and predicted phases of these elements, in the same method. Most of those were relaxed by a learned potential and then loosely by DFT, which in a few left the potential's cell as it was.", "The energies of the metals with a U, and of O₂, F₂ and Cl₂, each have a shift that is fitted to measured formation enthalpies.", "A label such as Cs1 counts that element's sites, in the structure's order.", "The formation energy is relative to bcc Cs, V's fitted energy and solid Br₂.", "Our list of phases has no other structure of this formula, so none was compared.", "In our tests on five chlorides and bromides, the gap in r²SCAN with a U was up to 1.5 eV too narrow.", "r²SCAN+U+rVV10 can choose the wrong magnetic order, or give one to a crystal that really has none."], "caution": "Some of these results are doubtful; see the notes after them.", "structure": {"cell": {"a": 12.684, "c": 6.499}, "sites": [["Cs", "3d", 0.0188, 0.4601, 0], ["Cs", "3d", 0.3151, 0.2105, 0.4541], ["V", "1a", 0, 0, 0.0001], ["V", "1b", "1/3", "2/3", 0.5385], ["V", "1c", "2/3", "1/3", 0.7261], ["Br", "1a", 0, 0, 0.6333], ["Br", "1b", "1/3", "2/3", 0.1707], ["Br", "3d", 0.0759, 0.2037, 0.1172], ["Br", "3d", 0.2056, 0.7435, 0.6515], ["Br", "3d", 0.4591, 0.2594, 0.9498], ["Br", "3d", 0.5318, 0.1263, 0.5023]], "relaxed_in": "r²SCAN+U+rVV10 (U = 1 eV on V)", "before_relaxation": {"source": "a calculated one from the Alexandria database", "space_group": "P3", "cell": {"a": 13.048, "c": 6.826}, "sites": [["Cs", "3d", 0.0179, 0.4535, 0], ["Cs", "3d", 0.3138, 0.2145, 0.475], ["V", "1a", 0, 0, 0.0409], ["V", "1b", "1/3", "2/3", 0.5619], ["V", "1c", "2/3", "1/3", 0.7299], ["Br", "1a", 0, 0, 0.687], ["Br", "1b", "1/3", "2/3", 0.2081], ["Br", "3d", 0.0679, 0.1995, 0.1579], ["Br", "3d", 0.2036, 0.7368, 0.6758], ["Br", "3d", 0.4745, 0.2682, 0.9445], ["Br", "3d", 0.5386, 0.1409, 0.5165]]}}, "values": {"formation_energy_eV_per_atom": -1.552, "energy_above_hull_meV_per_atom": 104, "band_gap_eV": 0.22, "gap_is_direct": false, "least_direct_gap_eV": 0.25, "density_g_per_cm3": 3.79, "volume_Å3_per_atom": 39.37, "magnetic_order": "ferromagnetic", "kind_of_order_is_decided_in_this_method": false, "net_moment_μB_per_formula_unit": 7.0, "dimensions_of_bonding": 3, "is_polar": true, "nearest_neighbours_Å": {"V–Br": 2.38, "Cs–Br": 3.42}, "neighbours": {"Cs1 and Cs2": "8 Br at 3.42 to 3.89 Å", "V1 and V2": "4 Br at 2.38 to 2.39 Å [VBr₄ tetrahedron]", "V3": "6 Br at 2.73 Å [VBr₆ octahedron, angles 85 to 94°]", "Br1, Br2, Br3 and Br4": "1 V at 2.38 to 2.39 Å and 3 Cs at 3.68 to 3.89 Å", "Br5 and Br6": "1 V at 2.73 Å and 4 Cs at 3.42 to 3.65 Å"}, "lowest_mixture_of_other_formulas": [{"formula": "Cs3V2Br9", "space_group": "P6_3/mmc", "share_of_atoms": 0.609, "formation_energy_eV_per_atom": -1.555, "structure_is_by_analogy": true}, {"formula": "CsVBr3", "space_group": "P6_3/mmc", "share_of_atoms": 0.217, "formation_energy_eV_per_atom": -1.617, "structure_is_from": "the Materials Project"}, {"formula": "CsBr", "space_group": "Pm-3m", "share_of_atoms": 0.174, "formation_energy_eV_per_atom": -2.06, "structure_is_from": "the Materials Project"}], "energy_above_that_mixture_meV_per_atom": 104}, "notes_on_the_results": {"notes": ["The lowest orders that were compared lie within 1 meV per magnetic atom of each other, so in this method the crystal would order only below about 10 K, if at all, unless other pairs of spins couple more strongly.", "The magnetic order is undecided, since the lowest states are too close to rank with confidence.", "The gap depends on the order: in r²SCAN+U+rVV10 and on the same k-points, another state, with opposed spins and no net moment, has a gap that is 0.13 eV wider.", "Occupations of the d shells' natural orbitals, out of 1 for each spin, with U = 1 eV on V: V1, majority 0.99 × 2, 0.25 × 3 and minority 0.18 × 3, 0.08 × 2; V2, majority 0.99 × 2, 0.25 × 3 and minority 0.18 × 3, 0.08 × 2; V3, majority 0.99 × 3, 0.15 × 2 and minority 0.11 × 2, 0.03 × 3.", "The electrons with a U may settle in several states, and this is the lowest that a search found in this cell.", "The band gap is indirect, from L to Γ. Both edges of the gap belong to the majority spin. The least direct gap within one spin lies at Γ."]}, "run_times": {"relaxation_and_ground_state": ["The learned potential PET-OMat, first guess at the structure, which DFT may not use (23 atoms): 9 s on 4 vCPUs (Intel Xeon).", "r²SCAN+U+rVV10 single point, 20 runs: from 11 s (23 atoms, 24 k-points, light settings) to 75 s (23 atoms, 16 k-points, spin-polarised) on 16 vCPUs, summing to 10 min.", "r²SCAN+U+rVV10 single point, 2 runs (23 atoms, 9 k-points, spin-polarised, light settings): 15 to 19 s each on 4 vCPUs (AMD EPYC).", "r²SCAN+U+rVV10 search for the lowest filling of the orbitals, 2 runs (23 atoms, 3 k-points, spin-polarised, light settings): 31 s to 3.2 min each on 4 vCPUs (AMD EPYC).", "r²SCAN+U+rVV10 relaxation, 5 runs (spin-polarised): from 30 s (23 atoms, 48 k-points, 2 steps) to 4.7 min (23 atoms, 45 k-points, 12 steps) on 16 vCPUs, summing to 8.1 min.", "r²SCAN+U+rVV10 single point with band energies, 2 runs (23 atoms, 48 k-points, spin-polarised): 52 s (bands at 45 k-points) and 56 s (bands at 50 k-points) on 16 vCPUs (AMD EPYC).", "Together these used 5.7 vCPU-hours."]}}